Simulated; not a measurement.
{"formula": "Ba7Bi(BO3)6", "space_group": "R-3", "property": "infrared spectrum", "method": {"name": "r²SCAN, from the harmonic vibrations at Γ and the Born charges, with those charges from Berry phases, and with the electronic permittivity in HSE06", "program": "dft", "known_error": "In our tests of r²SCAN on 200 measured infrared and Raman lines of 41 crystals, half of the frequencies were within 1.6% and nine in ten within 7%, soft ones worst, but no intensity was compared with a measurement; none of those tests was on a magnet."}, "notes": ["In our tests HSE06's electronic permittivity was 5% below the measured one in MnO, and 7 to 25% below PBEsol+U's in four oxides.", "By symmetry, the optical modes are 15Ag + 15Eg, seen in Raman spectra alone; and 16Au + 16Eu, seen in infrared spectra alone.", "Only a few kinds of bond are examined in naming a mode's motion, so it may also stretch others.", "The lines are at their harmonic, transverse frequencies. Stability away from Γ wasn't calculated. Intensities are areas, averaged over directions and for a mole of the formula as it's written. A relative one has the largest as 100, and is null where symmetry forbids the line. Brackets give the direction of the field that is absorbed. Only the main shares of the kinetic energy are given.", "The values leave out spin–orbit coupling.", "The remaining notes are on the crystal's structure and ground state.", "r²SCAN can choose the wrong magnetic order, or give one to a crystal that really has none."], "caution": "The crystal's structure or ground state is in some doubt; see the notes after the results.", "structure": {"cell": {"a": 13.221, "c": 9.695}, "sites": [["Ba", "3a", 0, 0, 0], ["Ba", "18f", 0.0353, 0.4639, 0.305], ["Bi", "3b", 0, 0, 0.5], ["B", "18f", 0.0571, 0.1972, 0.2479], ["O", "18f", -0.0055, 0.745, 0.8083], ["O", "18f", 0.034, 0.1658, 0.3887], ["O", "18f", 0.0413, 0.8684, 0.1766]], "relaxed_in": "r²SCAN", "starting_structure": "a guess, made by putting other elements into another crystal's structure, and relaxing or resizing it with learned potentials"}, "values": {"infrared_active_lines": 32, "strongest_line_cm-1": 1132, "its_intensity_km_per_mol": 7691, "total_intensity_km_per_mol": 24061, "highest_polar_longitudinal_frequency_cm-1": 1329, "lines": [{"frequency_cm-1": 49, "symmetry": "Eu (⊥ c)", "relative_intensity": 0, "raman_active": false, "kinetic_energy": "Ba 81%"}, {"frequency_cm-1": 52, "symmetry": "Au (∥ c)", "relative_intensity": 0, "raman_active": false, "kinetic_energy": "Ba 66%, O 20%"}, {"frequency_cm-1": 65, "symmetry": "Ag", "relative_intensity": null, "raman_active": true, "kinetic_energy": "Ba 91%"}, {"frequency_cm-1": 68, "symmetry": "Eg", "relative_intensity": null, "raman_active": true, "kinetic_energy": "Ba 95%"}, {"frequency_cm-1": 71, "symmetry": "Ag", "relative_intensity": null, "raman_active": true, "kinetic_energy": "Ba 82%, O 16%"}, {"frequency_cm-1": 81, "symmetry": "Eu (⊥ c)", "relative_intensity": 0, "raman_active": false, "kinetic_energy": "Ba 82%"}, {"frequency_cm-1": 82, "symmetry": "Au (∥ c)", "relative_intensity": 0, "raman_active": false, "kinetic_energy": "Ba 62%, Bi 28%"}, {"frequency_cm-1": 88, "symmetry": "Au (∥ c)", "relative_intensity": 0, "raman_active": false, "kinetic_energy": "Ba 64%, Bi 17%, O 16%"}, {"frequency_cm-1": 99, "symmetry": "Eu (⊥ c)", "relative_intensity": 4, "raman_active": false, "kinetic_energy": "Ba 61%, Bi 20%, O 17%"}, {"frequency_cm-1": 99, "symmetry": "Eg", "relative_intensity": null, "raman_active": true, "kinetic_energy": "Ba 94%"}, {"frequency_cm-1": 107, "symmetry": "Ag", "relative_intensity": null, "raman_active": true, "kinetic_energy": "Ba 90%"}, {"frequency_cm-1": 109, "symmetry": "Au (∥ c)", "relative_intensity": 1, "raman_active": false, "kinetic_energy": "Ba 69%, O 27%"}, {"frequency_cm-1": 126, "symmetry": "Eg", "relative_intensity": null, "raman_active": true, "kinetic_energy": "Ba 94%"}, {"frequency_cm-1": 128, "symmetry": "Eu (⊥ c)", "relative_intensity": 0, "raman_active": false, "kinetic_energy": "Ba 49%, O 29%, Bi 19%"}, {"frequency_cm-1": 129, "symmetry": "Ag", "relative_intensity": null, "raman_active": true, "kinetic_energy": "O 77%", "motion": "shifts BO₃ groups"}, {"frequency_cm-1": 144, "symmetry": "Eu (⊥ c)", "relative_intensity": 20, "raman_active": false, "kinetic_energy": "O 68%, Ba 21%"}, {"frequency_cm-1": 145, "symmetry": "Eg", "relative_intensity": null, "raman_active": true, "kinetic_energy": "O 83%", "motion": "shifts BO₃ groups"}, {"frequency_cm-1": 149, "symmetry": "Au (∥ c)", "relative_intensity": 3, "raman_active": false, "kinetic_energy": "O 58%, Ba 27%"}, {"frequency_cm-1": 168, "symmetry": "Eu (⊥ c)", "relative_intensity": 4, "raman_active": false, "kinetic_energy": "O 71%, Ba 19%"}, {"frequency_cm-1": 173, "symmetry": "Au (∥ c)", "relative_intensity": 5, "raman_active": false, "kinetic_energy": "O 64%, Ba 22%", "motion": "shifts BO₃ groups"}, {"frequency_cm-1": 178, "symmetry": "Ag", "relative_intensity": null, "raman_active": true, "kinetic_energy": "O 87%"}, {"frequency_cm-1": 180, "symmetry": "Eg", "relative_intensity": null, "raman_active": true, "kinetic_energy": "O 91%", "motion": "turns BO₃ groups"}, {"frequency_cm-1": 184, "symmetry": "Ag", "relative_intensity": null, "raman_active": true, "kinetic_energy": "O 84%", "motion": "turns BO₃ groups"}, {"frequency_cm-1": 184, "symmetry": "Au (∥ c)", "relative_intensity": 0, "raman_active": false, "kinetic_energy": "O 85%", "motion": "turns BO₃ groups"}, {"frequency_cm-1": 187, "symmetry": "Eu (⊥ c)", "relative_intensity": 3, "raman_active": false, "kinetic_energy": "O 81%", "motion": "turns BO₃ groups"}, {"frequency_cm-1": 209, "symmetry": "Au (∥ c)", "relative_intensity": 6, "raman_active": false, "kinetic_energy": "O 81%", "motion": "shifts BO₃ groups"}, {"frequency_cm-1": 212, "symmetry": "Eg", "relative_intensity": null, "raman_active": true, "kinetic_energy": "O 92%", "motion": "turns BO₃ groups"}, {"frequency_cm-1": 216, "symmetry": "Eu (⊥ c)", "relative_intensity": 22, "raman_active": false, "kinetic_energy": "O 77%", "motion": "shifts BO₃ groups"}, {"frequency_cm-1": 220, "symmetry": "Ag", "relative_intensity": null, "raman_active": true, "kinetic_energy": "O 81%", "motion": "shifts BO₃ groups"}, {"frequency_cm-1": 227, "symmetry": "Au (∥ c)", "relative_intensity": 12, "raman_active": false, "kinetic_energy": "O 79%"}, {"frequency_cm-1": 228, "symmetry": "Eg", "relative_intensity": null, "raman_active": true, "kinetic_energy": "O 85%", "motion": "shifts BO₃ groups"}, {"frequency_cm-1": 238, "symmetry": "Eu (⊥ c)", "relative_intensity": 0, "raman_active": false, "kinetic_energy": "O 83%", "motion": "turns BO₃ groups"}, {"frequency_cm-1": 244, "symmetry": "Eg", "relative_intensity": null, "raman_active": true, "kinetic_energy": "O 88%"}, {"frequency_cm-1": 268, "symmetry": "Eu (⊥ c)", "relative_intensity": 1, "raman_active": false, "kinetic_energy": "O 88%", "motion": "turns BO₃ groups"}, {"frequency_cm-1": 269, "symmetry": "Au (∥ c)", "relative_intensity": 2, "raman_active": false, "kinetic_energy": "O 92%", "motion": "turns BO₃ groups"}, {"frequency_cm-1": 273, "symmetry": "Eg", "relative_intensity": null, "raman_active": true, "kinetic_energy": "O 91%"}, {"frequency_cm-1": 287, "symmetry": "Ag", "relative_intensity": null, "raman_active": true, "kinetic_energy": "O 88%", "motion": "shifts BO₃ groups"}, {"frequency_cm-1": 311, "symmetry": "Ag", "relative_intensity": null, "raman_active": true, "kinetic_energy": "O 92%", "motion": "turns BO₃ groups"}, {"frequency_cm-1": 537, "symmetry": "Au (∥ c)", "relative_intensity": 1, "raman_active": false, "kinetic_energy": "O 90%", "motion": "bends BO₃ groups"}, {"frequency_cm-1": 548, "symmetry": "Eu (⊥ c)", "relative_intensity": 1, "raman_active": false, "kinetic_energy": "O 91%", "motion": "bends BO₃ groups"}, {"frequency_cm-1": 552, "symmetry": "Eg", "relative_intensity": null, "raman_active": true, "kinetic_energy": "O 92%", "motion": "bends BO₃ groups"}, {"frequency_cm-1": 555, "symmetry": "Ag", "relative_intensity": null, "raman_active": true, "kinetic_energy": "O 92%", "motion": "bends BO₃ groups"}, {"frequency_cm-1": 577, "symmetry": "Au (∥ c)", "relative_intensity": 1, "raman_active": false, "kinetic_energy": "O 91%", "motion": "bends BO₃ groups"}, {"frequency_cm-1": 580, "symmetry": "Eu (⊥ c)", "relative_intensity": 0, "raman_active": false, "kinetic_energy": "O 92%", "motion": "bends BO₃ groups"}, {"frequency_cm-1": 582, "symmetry": "Ag", "relative_intensity": null, "raman_active": true, "kinetic_energy": "O 90%", "motion": "bends BO₃ groups"}, {"frequency_cm-1": 586, "symmetry": "Eg", "relative_intensity": null, "raman_active": true, "kinetic_energy": "O 90%", "motion": "bends BO₃ groups"}, {"frequency_cm-1": 737, "symmetry": "Eu (⊥ c)", "relative_intensity": 9, "raman_active": false, "kinetic_energy": "B 81%, O 19%", "motion": "bends BO₃ groups"}, {"frequency_cm-1": 741, "symmetry": "Au (∥ c)", "relative_intensity": 0, "raman_active": false, "kinetic_energy": "B 80%, O 20%", "motion": "bends BO₃ groups"}, {"frequency_cm-1": 749, "symmetry": "Eg", "relative_intensity": null, "raman_active": true, "kinetic_energy": "B 79%, O 21%", "motion": "bends BO₃ groups"}, {"frequency_cm-1": 754, "symmetry": "Ag", "relative_intensity": null, "raman_active": true, "kinetic_energy": "B 78%, O 22%", "motion": "bends BO₃ groups"}, {"frequency_cm-1": 887, "symmetry": "Eu (⊥ c)", "relative_intensity": 0, "raman_active": false, "kinetic_energy": "O 97%", "motion": "stretches B–O symmetrically"}, {"frequency_cm-1": 888, "symmetry": "Au (∥ c)", "relative_intensity": 1, "raman_active": false, "kinetic_energy": "O 96%", "motion": "stretches B–O symmetrically"}, {"frequency_cm-1": 895, "symmetry": "Eg", "relative_intensity": null, "raman_active": true, "kinetic_energy": "O 97%", "motion": "stretches B–O symmetrically"}, {"frequency_cm-1": 896, "symmetry": "Ag", "relative_intensity": null, "raman_active": true, "kinetic_energy": "O 98%", "motion": "stretches B–O symmetrically"}, {"frequency_cm-1": 1126, "symmetry": "Eg", "relative_intensity": null, "raman_active": true, "kinetic_energy": "B 72%, O 28%", "motion": "stretches B–O antisymmetrically"}, {"frequency_cm-1": 1132, "symmetry": "Au (∥ c)", "relative_intensity": 100, "raman_active": false, "kinetic_energy": "B 73%, O 27%", "motion": "stretches B–O antisymmetrically"}, {"frequency_cm-1": 1159, "symmetry": "Eu (⊥ c)", "relative_intensity": 36, "raman_active": false, "kinetic_energy": "B 72%, O 28%", "motion": "stretches B–O antisymmetrically"}, {"frequency_cm-1": 1191, "symmetry": "Ag", "relative_intensity": null, "raman_active": true, "kinetic_energy": "B 71%, O 29%", "motion": "stretches B–O antisymmetrically"}, {"frequency_cm-1": 1292, "symmetry": "Eu (⊥ c)", "relative_intensity": 71, "raman_active": false, "kinetic_energy": "B 74%, O 26%", "motion": "stretches B–O antisymmetrically"}, {"frequency_cm-1": 1301, "symmetry": "Eg", "relative_intensity": null, "raman_active": true, "kinetic_energy": "B 73%, O 27%", "motion": "stretches B–O antisymmetrically"}, {"frequency_cm-1": 1305, "symmetry": "Ag", "relative_intensity": null, "raman_active": true, "kinetic_energy": "B 74%, O 26%", "motion": "stretches B–O antisymmetrically"}, {"frequency_cm-1": 1314, "symmetry": "Au (∥ c)", "relative_intensity": 4, "raman_active": false, "kinetic_energy": "B 73%, O 27%", "motion": "stretches B–O antisymmetrically"}]}, "ground_state": {"method": "r²SCAN", "program": "dft", "energy_above_hull_meV_per_atom": 0, "magnetic_order": "ferromagnetic", "kind_of_order_is_decided_in_this_method": false}, "notes_on_the_results": {"notes": ["The Born charges, as means over directions and each element's atoms, are 2.76 for Ba, 3.58 for Bi, 1.96 for B and −1.92 for O. A line's dipole needn't follow from the mean Born charges, since their principal values run from 2.18 to 3.49 for Ba, from 0.32 to 3.20 for B and from −3.30 to −1.28 for O.", "The remaining notes are on the crystal's structure and ground state.", "The magnetic order is undecided, since a rougher run with opposed spins, which are slight within the atomic spheres, ended near or below parallel spins and wasn't followed up.", "In r²SCAN, a gap as narrow as this crystal's is often half the real one, or less.", "By the formula's charges, its Bi has a partly filled s shell, so in the real crystal those ions may split into two valences, and have no moments. In our tests the lowest forms of BaBiO₃, SrBiO₃ and BiO₂ had two Bi sites and no moments."]}, "run_times": {"this_property": ["r²SCAN finite-difference Γ-point phonons with their ground state (32 atoms, 54 k-points, spin-polarised): 10 min on 16 vCPUs (AMD EPYC).", "r²SCAN single point with Berry-phase polarisation, 33 runs (32 atoms, 5×5×5 k-mesh, spin-polarised): 12 s to 3.7 min each on 16 vCPUs, summing to 58 min.", "HSE06 single point (32 atoms, 3×3×3 k-mesh, spin-polarised): 52 s on 16 vCPUs (AMD EPYC).", "HSE06 DFPT permittivity and Born charges with their ground state (32 atoms, 3×3×3 k-mesh, further k-points of its own for the field's response, spin-polarised): 14 min on 32 vCPUs (Intel Xeon).", "Together these used 26 vCPU-hours."]}}